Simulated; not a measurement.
{"formula": "BaLa2CoO5", "space_group": "Immm", "property": "effective masses", "method": {"name": "r²SCAN+U without spin–orbit coupling or phonons, as the bare bands' conductivity masses, averaged over each edge's carriers at 300 K", "program": "The DFT code and BoltzTraP2 26.3.1"}, "notes": ["A carrier's mass is the harmonic mean over directions.", "The distance to the next band is the least at one k-point, among the states within 0.1 eV of the edge.", "The masses are averaged over magnetic domains.", "The moments are held in their order, which a real crystal may have lost at 300 K. Another order, even of nearly the same energy, can halve or double a heavy mass.", "These masses can depend strongly on the U, and with the same U two codes differed by a quarter in one of our tests. Real carriers in such a crystal may hop as small polarons, which are left out.", "The remaining notes are on the crystal's structure and ground state.", "In our tests on oxides, the gap in r²SCAN with a U missed measured ones by 0.5 eV on average, and was about as often too wide as too narrow.", "r²SCAN+U can choose the wrong magnetic order, or give one to a crystal that really has none."], "caution": "Some of these results are doubtful; see the notes after them.", "values": {"electron_mass_mₑ": 0.92, "electron_masses_by_direction_mₑ": {"along c": 0.63, "along b": 0.98, "along a": 1.6}, "electron_density_of_states_mass_mₑ": 0.94, "effective_density_of_conduction_states_at_300_K_per_cm3": 2.3e+19, "distance_to_the_next_conduction_band_of_its_spin_eV": 0.74, "hole_mass_mₑ": 5.2, "hole_masses_by_direction_mₑ": {"along a": 2.8, "along c": 7.2, "along b": 14}, "hole_density_of_states_mass_mₑ": 8.1, "effective_density_of_valence_states_at_300_K_per_cm3": 5.8e+20, "distance_to_the_next_valence_band_of_its_spin_eV": 0.2}, "structure": {"cell": {"a": 3.866, "b": 6.063, "c": 11.983}, "sites": [["Ba", "2a", 0, 0, 0], ["La", "4j", 0.5, 0, 0.2974], ["Co", "2c", 0.5, 0.5, 0], ["O", "2d", 0.5, 0, 0.5], ["O", "8l", 0, 0.2436, 0.3568]], "relaxed_in": "r²SCAN+U (U = 2.3 eV on Co)", "starting_structure": "a calculated one from the Open Quantum Materials Database"}, "ground_state": {"method": "r²SCAN+U", "program": "dft", "energy_above_hull_meV_per_atom": 18, "magnetic_order": "antiferromagnetic"}, "notes_on_the_results": {"notes": ["The magnetic cell is twice as large as the crystal's primitive cell. That folds the bands, so the next band can be the same one, brought from another wavevector.", "The remaining notes are on the crystal's structure and ground state.", "The crystal lies 18 meV per atom above another structure of this formula, one from our own calculations in space group I4/mcm."], "on_the_method": {"known_error": "We have no test on magnets or on bands as narrow as its holes', whose masses depend strongly on the functional and the U, and whose real carriers often hop as small polarons."}}, "run_times": {"this_property": ["r²SCAN+U single point with band energies, 5 runs (18 atoms, 160 k-points, spin-polarised): from 27 s (bands at 63 k-points) to 94 s (bands at 320 k-points) on 16 vCPUs (AMD EPYC), summing to 5.3 min.", "BoltzTraP2, band interpolation and Boltzmann transport (18 atoms, 8 bands, 485 irreducible k-points): 8 s on 4 vCPUs (AMD EPYC).", "Together these used 85 vCPU-minutes."]}}